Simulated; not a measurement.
{"formula": "CaMn7O12", "space_group": "Im-3", "property": "band gap", "method": {"name": "HSE06, without phonons or spin–orbit coupling", "program": "dft", "known_error": "In our tests HSE06 and r²SCAN disagreed on which magnets are half-metals, as on Co₂MnSi and Co₂FeSi, and we have no test of one spin's gap against measurement."}, "notes": ["HSE06 exaggerates a metal's splitting of the spins, and can make a half-metal of one that really has no such gap, or no moments.", "The calculation keeps the crystal's symmetry, so it could miss a gap that needs orbitals or charges to order, or atoms to pair.", "The remaining notes are on the crystal's structure and ground state.", "r²SCAN+U can choose the wrong magnetic order, or give one to a crystal that really has none."], "caution": "The crystal's structure or ground state is in some doubt; see the notes after the results.", "structure": {"cell": {"a": 7.388}, "sites": [["Ca", "2a", 0, 0, 0], ["Mn", "6b", 0, 0.5, 0.5], ["Mn", "8c", 0.25, 0.25, 0.25], ["O", "24g", 0, 0.1785, 0.3089]], "relaxed_in": "r²SCAN+U (U = 1.7 eV on Mn)", "starting_structure": "a measured one from the Crystallography Open Database"}, "values": {"band_gap_eV": 0.0, "gap_of_one_spin_eV": 4.72, "sizes_of_the_largest_moments_within_atomic_spheres_μB": {"Mn": 3.43}}, "ground_state": {"method": "r²SCAN+U", "program": "dft", "energy_above_hull_meV_per_atom": 0, "band_gap_eV": 0.0, "magnetic_order": "ferromagnetic", "kind_of_order_is_decided_in_this_method": false}, "notes_on_the_results": {"notes": ["It is a half-metal in HSE06: the minority spin has a gap of 4.72 eV, with the Fermi level about 2.7 eV above the gap's lower edge.", "In r²SCAN+U it is a half-metal too.", "The remaining notes are on the crystal's structure and ground state.", "The crystal's relaxation began in space group R-3 with 20 atoms in the primitive cell, and ended within 0.03 Å of the higher symmetry of space group Im-3.", "The Mn ions lie on a symmetry axis and, by a rough count from the net moment, may have their d level partly filled, and no run started from a Jahn–Teller distortion that alternates from ion to ion. So r²SCAN+U could have missed a gap that needs such a distortion, or an order of the orbitals or charges.", "The ground state's Fermi level lies about 1.0 eV above a gap of about 0.5 eV, with 3 electrons between them for every 20 atoms.", "The crystal comes out as a metal with its U, which suits insulators: a U favours moments, and an order of charges or orbitals that would open a gap can be missed."]}, "run_times": {"this_property": ["HSE06 single point with band energies, 2 runs (20 atoms, 80 k-points, bands at 7 k-points, spin-polarised): 6.8 to 7.6 min each on 16 vCPUs (AMD EPYC).", "PBEsol+U single point, 6 runs (20 atoms, 3×3×3 k-mesh, spin-polarised): 8 to 18 s each on 4 vCPUs (AMD EPYC), summing to 82 s.", "PBEsol+U search for the lowest filling of the orbitals (20 atoms, 3×3×3 k-mesh, spin-polarised, light settings): 3.2 min on 4 vCPUs (AMD EPYC).", "Together these used 4.1 vCPU-hours."]}}